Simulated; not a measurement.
{"kind": "a ferroelectric domain wall in a random alloy", "material": "Al₀.₅₀₀Mg₀.₂₅₀Hf₀.₂₅₀N", "phase": "wurtzite (P6₃mc), whose non-polar parent has flat hexagonal layers. That phase is assumed, and needn't be the stable one, nor switch in practice", "condition": "on its own relaxed lattice", "wall": "180° wall on (10-10), the zigzag inversion boundary IDB*", "method": "Plane-wave PAW DFT at 0 K, with no applied field and no zero-point energy, in the DFT code, whose builds are named with the runs below. The main method is r²SCAN+rVV10, on whose forces the structures were relaxed. The periodic cell has 216 sites and two walls, and is 26 Å long. It holds one random arrangement (number 1), with the guests spread evenly over the planes, and its lattice is the single domain's, relaxed in the host's shape. The wall's energy is the mean of four walls, from two cells in which the domains have changed places, so that the alloy's local preference for either domain cancels. One wall was then put at four places, 2.9 Å apart, which climbing elastic bands join, with the wall held flat, so that all the rows of atoms in one plane reverse together. A wall that moves row by row meets lower barriers. The learned potential PET-MAD proposed starts and steps. It relaxed 6 shaken copies of each single domain, 11 of each place of the wall and several starting paths for each band, and DFT tried the lowest. A copy of a single domain in which a row had reversed wasn't counted, though in a rich alloy one can be lower. The values in r²SCAN, PBEsol, LDA and HSE06 are single points on the main method's structures, stretched as each one's lattice of the pure host is, which tend to agree better than separate relaxations would. In a rich alloy the pure host's stretch leaves the other methods under stress. The DFT code's energies are on a shifted 2×2×1 k-mesh, at a cutoff of 540 eV (510 in HSE06). Its search for lower electronic states was on for each of those points, which were closed shells, without spin.", "numerical_checks": "One arrangement in a small cell is only a sample. Along one series of AlScN the wall's energy strayed from a smooth trend by up to about 20%. Barriers hold only for the cell that is named, since in AlN eight lone defects' effects on one changed by 100% of their mean size, on average, in a cell of twice the area.", "series": ["The 180° wall on (10-10), the zigzag inversion boundary IDB*, in AlN alloyed with Mg and Hf in the ratio 1:1, in arrangement 1, changing the share of its Al that is replaced", "The 180° wall on (10-10), the zigzag inversion boundary IDB*, in AlN with about 50% of its Al replaced, in arrangement 1, changing the guests"], "lab_check": "No measured barrier or binding energy was found, nor any directly measured wall energy, so those are unchecked. The main method met five of six marks on walls' structure and gap, which were set beforehand. At GaN's (10-10) wall one domain's Ga layers lie 7.5 pm along c from the other's N layers, against a measured 8 ± 1 (7% less), and the wall expands by 4.7 pm, against 0 ± 4, which is the miss (1.7% of the planes' spacing; Labat et al., doi:10.1021/acsnano.5b03857). That plane is lower than (11-20), as is seen. The gap there is unchanged within 0.4%, where luminescence suggests a fall of 0.55% (arXiv:1607.04036). That met its mark only barely, so small changes of a gap shouldn't be trusted. In GaN with 31% Sc, the steps between facing columns are 2% larger for the metals, and 15% smaller for N, than those imaged in a film that its authors modelled at that share (arXiv:2312.08645).", "wall_energy_mJ_per_m2": {"r²SCAN+rVV10": 162, "r²SCAN": 156, "PBEsol": 151, "LDA": 159, "HSE06": 151}, "mean_barrier_of_the_three_steps_in_both_directions_mJ_per_m2": {"r²SCAN+rVV10": 225, "r²SCAN": 225, "PBEsol": 201, "LDA": 212, "HSE06": 220}, "agreement": "The methods agree on the sign of the wall's energy, and span 7% of the largest value. The methods agree on the sign of the mean barrier to one step of the wall, and span 11% of the largest value.", "frame": "The wall lies in the xy plane, with the domain A above it and B below, and a step moves it upwards, so that B grows. From the non-polar parent, A's cations are shifted against its anions towards +x, and B's towards −x, and at a 90° wall both towards +z as well. A row is a line of atoms along x.", "steps": [{"band": 1, "cations_in_the_rows_that_reverse": {"Mg": 3, "Al": 6, "Hf": 3}, "barrier_upwards_and_downwards_eV": {"r²SCAN+rVV10": [1.351, 1.418], "r²SCAN": [1.381, 1.431], "PBEsol": [1.244, 1.268], "LDA": [1.26, 1.302], "HSE06": [1.344, 1.397]}}, {"band": 2, "cations_in_the_rows_that_reverse": {"Al": 6, "Mg": 3, "Hf": 3}, "barrier_upwards_and_downwards_eV": {"r²SCAN+rVV10": [1.386, 1.633], "r²SCAN": [1.382, 1.631], "PBEsol": [1.241, 1.476], "LDA": [1.28, 1.528], "HSE06": [1.35, 1.589]}}, {"band": 3, "cations_in_the_rows_that_reverse": {"Al": 6, "Mg": 3, "Hf": 3}, "barrier_upwards_and_downwards_eV": {"r²SCAN+rVV10": [1.187, 1.409], "r²SCAN": [1.189, 1.393], "PBEsol": [1.046, 1.249], "LDA": [1.113, 1.326], "HSE06": [1.148, 1.379]}}], "in_r²SCAN+rVV10": {"lattice_Å": {"a": 3.316, "c": 5.001}, "shift_between_the_domains_as_a_share_of_the_pure_host's": 0.85, "wall's_area_in_the_cell_Å2": 99.5, "pure_host's_wall_energy_mJ_per_m2": 257, "bonds_and_charges": {"about": "An ion's neighbours are the counter-ions within 1.27 times the mean of its three shortest bonds.", "in_a_single_domain": {"Al": {"ions_by_number_of_neighbours": {"4": 54}, "shortest_mean_longest_bond_Å": [1.759, 1.917, 2.05], "least_and_most_Bader_charge": [2.48, 2.5]}, "N": {"least_and_most_Bader_charge": [-2.5, -1.87]}, "Mg": {"ions_by_number_of_neighbours": {"4": 26, "5": 1}, "shortest_mean_longest_bond_Å": [1.958, 2.083, 2.504], "least_and_most_Bader_charge": [1.69, 1.7]}, "Hf": {"ions_by_number_of_neighbours": {"4": 24, "5": 3}, "shortest_mean_longest_bond_Å": [1.925, 2.062, 2.547], "least_and_most_Bader_charge": [2.28, 2.38]}}, "within_2.9_Å_of_the_walls": {"Al": {"ions_by_number_of_neighbours": {"4": 24}, "shortest_mean_longest_bond_Å": [1.776, 1.916, 2.058], "least_and_most_Bader_charge": [2.48, 2.5]}, "N": {"least_and_most_Bader_charge": [-2.5, -1.87]}, "Mg": {"ions_by_number_of_neighbours": {"4": 11, "5": 1}, "shortest_mean_longest_bond_Å": [1.933, 2.089, 2.542], "least_and_most_Bader_charge": [1.69, 1.71]}, "Hf": {"ions_by_number_of_neighbours": {"4": 9, "5": 3}, "shortest_mean_longest_bond_Å": [1.952, 2.081, 2.592], "least_and_most_Bader_charge": [2.3, 2.39]}}}}, "gap_on_the_k-mesh,_which_misses_Γ,_in_a_single_domain_and_with_the_walls_eV": {"r²SCAN+rVV10": [2.5, 2.42], "HSE06": [3.28, 3.22]}, "structure_in_r²SCAN+rVV10": {"about": "The atoms within 2.9 Å of the plane where the domains were joined, in Å.", "cell": [[10.002, 0.0, 0.0], [0.0, 9.948, 0.0], [-0.032, 1.629, 25.905]], "atoms": ["Mg -0.175 6.513 -1.968", "N 2.796 6.725 -1.890", "Al -0.201 -0.051 -1.933", "N 2.612 -0.210 -2.021", "Hf -0.267 3.344 -1.933", "N 2.789 3.330 -2.082", "Al 4.649 6.581 -1.911", "N 7.715 6.462 -1.953", "Mg 4.726 -0.124 -1.966", "N 7.820 0.091 -1.821", "Al 4.684 3.335 -1.881", "N 7.643 3.291 -1.921", "Al 2.117 8.192 -1.070", "N 0.089 8.341 -0.886", "Hf 2.387 1.596 -1.066", "N 0.317 1.554 -1.168", "Mg 2.330 5.014 -0.920", "N 0.187 4.883 -0.819", "Hf 7.502 8.210 -0.940", "N 5.405 8.117 -1.020", "Al 7.093 1.680 -0.955", "N 5.175 1.708 -1.079", "Al 7.108 4.907 -1.037", "N 5.172 4.952 -1.004", "Al 0.343 8.196 0.979", "N 2.391 8.154 0.886", "Mg 0.080 1.721 0.936", "N 2.242 1.668 0.942", "Al 0.409 4.932 1.032", "N 2.254 5.043 1.102", "Hf 5.036 8.249 0.953", "N 7.201 8.387 1.152", "Mg 5.223 1.741 0.962", "N 7.542 1.615 0.926", "Al 5.233 4.816 0.949", "N 7.206 4.818 0.867", "Hf 2.470 9.975 1.977", "N -0.075 9.750 2.039", "Mg 2.808 3.341 1.996", "N -0.280 3.460 1.981", "Al 2.809 6.515 1.925", "N -0.288 6.625 1.752", "Al 7.981 10.021 1.916", "N 4.567 9.982 1.912", "Al 7.836 3.272 1.915", "N 4.812 3.377 1.905", "Hf 7.724 6.490 1.890", "N 4.844 6.479 1.941"]}, "run_times": ["r²SCAN+rVV10 relaxation of the unit cell, with starts or steps proposed by the learned potential PET-MAD, and its Berry phases (4 atoms): 26 s on 8 vCPUs (AMD EPYC).", "r²SCAN+rVV10 relaxations and elastic bands of a clean wall in the DFT code, with starts or steps proposed by the learned potential PET-MAD (36 atoms): 259 s on 8 vCPUs (AMD EPYC).", "r²SCAN+rVV10 single points, with a search for lower electronic states (36 atoms): 39 s on 8 vCPUs (AMD EPYC).", "r²SCAN+rVV10 relaxations of the alloy's two single domains, in the DFT code, with starts or steps proposed by the learned potential PET-MAD (216 atoms): 608 s on 16 vCPUs (Intel Xeon).", "r²SCAN+rVV10 relaxations of the alloy with the wall at one place, in the DFT code, with starts or steps proposed by the learned potential PET-MAD, 5 runs (216 atoms): 380 to 557 s each on 16 vCPUs (AMD EPYC).", "r²SCAN+rVV10 elastic bands of one step of the wall, in the DFT code, with starts or steps proposed by the learned potential PET-MAD, 3 runs (216 atoms): 2,153 to 2,667 s each on 16 vCPUs (AMD EPYC).", "r²SCAN+rVV10 single points, with a search for lower electronic states (216 atoms): 2,134 s on 16 vCPUs (AMD EPYC).", "r²SCAN relaxation of the unit cell, with starts or steps proposed by the learned potential PET-MAD, and its Berry phases (4 atoms): 22 s on 8 vCPUs (AMD EPYC).", "r²SCAN single points, with a search for lower electronic states (216 atoms): 2,228 s on 16 vCPUs (AMD EPYC).", "PBEsol relaxation of the unit cell, with starts or steps proposed by the learned potential PET-MAD, and its Berry phases (4 atoms): 20 s on 8 vCPUs (AMD EPYC).", "PBEsol single points, with a search for lower electronic states (216 atoms): 466 s on 16 vCPUs (AMD EPYC).", "LDA relaxation of the unit cell, with starts or steps proposed by the learned potential PET-MAD, and its Berry phases (4 atoms): 17 s on 8 vCPUs (AMD EPYC).", "LDA single points, with a search for lower electronic states (216 atoms): 546 s on 16 vCPUs (AMD EPYC).", "HSE06 relaxation of the unit cell, with starts or steps proposed by the learned potential PET-MAD (4 atoms): 19 s on 8 vCPUs (AMD EPYC).", "HSE06 single points, with a search for lower electronic states (216 atoms): 205 s on one H200."]}